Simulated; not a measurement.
{"formula": "Co3Al2Si3O12", "space_group": "Ia-3d", "property": "the elastic constants, and the bulk, shear and Young's moduli, in HSE06", "method": {"name": "small strains in HSE06, starting from the crystal as relaxed in HSE06", "program": "dft", "run_in": "HSE06", "as_run": ["The DFT code strained the relaxed crystal in HSE06. Its stresses aren't corrected for its coarse k-mesh, since we make no such correction for a magnetic insulator."], "in_general": "The crystal is relaxed in HSE06, with D3 dispersion if its ground state is in HSE06+D3 or has layers, chains or molecules, and strained slightly along each independent direction, in its magnetic order. Each cell's atoms are relaxed on a coarse k-mesh, and r²SCAN's change of stress on a fine one corrects for that, except in magnetic, correlated or nearly gapless insulators. The moduli are Hill's means at 0 K. The DFT code relaxes the crystal and each strained cell's atoms, and gives the stresses. Our own scripts combine them and fit the constants."}, "notes": ["The DFT code strained the relaxed crystal in HSE06. Its stresses aren't corrected for its coarse k-mesh, since we make no such correction for a magnetic insulator."], "values": {"bulk_modulus_in_HSE06_in_GPa": 181, "shear_modulus_in_HSE06_in_GPa": 90, "Young's_modulus_in_HSE06_in_GPa": 232}, "structure": {"cell": {"a": 11.45}, "sites": [["Co", "24c", 0.125, 0, 0.25], ["Al", "16a", 0, 0, 0], ["Si", "24d", 0.375, 0, 0.25], ["O", "96h", 0.0337, 0.0511, 0.653]], "relaxed_in": "HSE06", "starting_structure": "a measured one from the Crystallography Open Database"}, "notes_on_the_results": {"notes": ["Elastic constants in GPa (atoms relaxed under strains of about 1%): C₁₁ = 306, C₁₂ = 118, C₄₄ = 87.8.", "A polycrystal, by Hill's mean: bulk modulus 181 GPa, shear modulus 90.2 GPa, Young's modulus 232 GPa, Poisson's ratio 0.29."]}, "run_times": {"this_calculation": ["HSE06 relaxation in a fixed cell for the elastic constants, 3 runs (80 atoms, 2 k-points, spin-polarised): from 73 s (1 step) to 2.7 min (6 steps) on 16 vCPUs (Intel Xeon), summing to 6.2 min."]}}